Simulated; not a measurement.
{"formula": "MgAuAl", "space_group": "Pnma", "property": "Mössbauer parameters", "of": {"nucleus": "197Au"}, "method": {"name": "r²SCAN", "program": "our DFT code", "known_error": "Those of linear gold(I) were 11 to 38% too small, and those of square-planar gold(III) up to 1.9 mm/s off, most of all where the measured one is near zero."}, "notes": ["Spin–orbit coupling is left out, which can move the gradients at and beside Au. In our tests it moved some heavy elements' by next to nothing, and Bi's in Bi₂Se₃ by over half.", "The line was fitted to shifts from −1.47 to +2.45 mm/s, so one outside that range may be further off."], "values": {"sites": {"Au": {"isomer_shift_mm_per_s": null, "quadrupole_splitting_mm_per_s": 2.38, "Vzz_1e21_V_per_m2": 21.1, "asymmetry": 0.63, "Vzz_axis": "at 89° to its shortest bond (to Al)"}}}, "structure": {"cell": {"a": 6.62, "b": 4.083, "c": 7.983}, "sites": [["Mg", "4c", 0.0347, 0.25, 0.1668], ["Au", "4c", 0.2693, 0.25, 0.857], ["Al", "4c", 0.147, 0.25, 0.5501]], "relaxed_in": "r²SCAN", "starting_structure": "a guess, made by putting other elements into another crystal's structure, and relaxing or resizing it with learned potentials"}, "ground_state": {"method": "r²SCAN", "program": "our DFT code", "energy_above_hull_meV_per_atom": 0, "magnetic_order": "none"}, "notes_on_the_results": {"notes": ["The parameters are for atoms at rest. Velocities are for the γ ray of 77.3 keV. The splitting has the sign of eQVzz, for the ground level's tabulated quadrupole moment Q of +547 mb (Stone, IAEA, INDC(NDS)-0833, 2021).", "At Au the isomer shift comes out as +5.81 mm/s.", "By Löwdin's projections in our DFT code, Au's d orbitals hold 9.66 electrons, and dxy + dx²−y² − (dxz + dyz)/2 − dz² is −0.05, with z along the axis of Vzz. These counts move charge from anions to cations, so they compare only between sites with like neighbours, and to about 0.03 electron. A positive imbalance makes Vzz more positive, but uneven p orbitals, which aren't counted, often outweigh it.", "The isomer shift is against a source in Pt, from the density at the nucleus by a straight line that is fitted to the measured shifts of 12 sites. It misses those by nearly a fifth of their range, so the shift isn't given as a value.", "The remaining notes are on the crystal's structure and ground state.", "An estimate puts this formula's other structure higher. It rests on a stored DFT result in ABINIT's r²SCAN, shifted by a fit to the scale of our DFT code's r²SCAN. Only the shift depends on a structure that a learned potential relaxed."]}, "run_times": {"this_property": ["Our DFT code, r²SCAN single point with electric field gradients (12 atoms, 896 k-points): 48 s on 4 vCPUs (Intel Xeon).", "Our DFT code, r²SCAN single point with electric field gradients on a coarser k-mesh as a check (12 atoms, 420 k-points): 23 s on 4 vCPUs (Intel Xeon).", "Our DFT code, r²SCAN single point (12 atoms, 420 k-points): 12 s on 16 vCPUs (AMD EPYC).", "Together these used 7.9 vCPU-minutes."]}}